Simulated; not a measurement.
{"formula": "MgCuAl2", "space_group": "Cmcm", "property": "Seebeck coefficient against doping and temperature", "of": {"carriers": "electrons"}, "method": {"name": "Boltzmann equation at a constant relaxation time, on r²SCAN's bands with spin–orbit coupling", "program": "The DFT code and BoltzTraP2 26.3.1", "known_error": "In our tests on six undoped semimetals at 300 K, it had the wrong sign in four, and missed the measured coefficients by 9 to 177 μV/K. In later tests with the DFT code on ScAs and WSi₂, whose bands overlap by over 1 eV, it had the right signs, and missed their small coefficients by up to 7 μV/K. Our only test on a doped crystal whose bands overlap by over 0.1 eV in r²SCAN was Cu₃SbSe₄, which is really a semiconductor, and there it missed measured coefficients by up to 340 μV/K."}, "notes": ["Each mass is that of one parabolic band with as many electrons and the same conductivity or Seebeck coefficient. Those are of the electrons alone, and count the undoped crystal's own among them. The Seebeck mass is null where no such band was found.", "The values without an axis are for grains of all orientations side by side.", "While one sign of carrier conducts, the coefficient depends on how the relaxation time changes with energy, and not on its length. The second set of values has scattering in proportion to the density of states, which in doped crystals missed measurements by more, nearly always falling short, and sometimes had the wrong sign. Among undoped semimetals it had the measured sign in CoSi, NbP, NbAs, TaAs and ScAs, but on r²SCAN's bands not in Fe₂VAl.", "Doping only moves the Fermi level in the static crystal's bands, which is crude at 10²¹ per cm³. Phonon drag and polarons are left out, and whether the crystal can be so doped or so heated isn't calculated."], "caution": "Some of these results are doubtful; see the notes after them.", "structure": {"cell": {"a": 3.989, "b": 9.224, "c": 7.052}, "sites": [["Mg", "4c", 0, 0.0653, 0.25], ["Cu", "4c", 0, 0.7807, 0.25], ["Al", "8f", 0, 0.3548, 0.0554]], "relaxed_in": "r²SCAN", "starting_structure": "a measured one from the Crystallography Open Database"}, "values": {"seebeck_coefficient_microvolt_per_K": null}, "ground_state": {"method": "r²SCAN", "program": "dft", "energy_above_hull_meV_per_atom": 0, "magnetic_order": "none"}, "notes_on_the_results": {"notes": ["The interpolation misses further points by about 31 meV, which is more than our check allows. So the figures are only a guide, and aren't counted as this crystal's values.", "The undoped crystal's own electrons and holes change the coefficient by 10 μV/K or more up to 10²¹ per cm³ at 300 K, up to 10²¹ at 600 K and up to 10²¹ at 900 K, and the second set's often at heavier doping and lower temperature too. Those values, of which some even have their sign reversed, hang on the overlap, and on giving electrons and holes the same relaxation time. r²SCAN can close a real gap.", "The bands have an overlap of 3.23 eV, against an overlap of 3.12 eV without spin–orbit coupling. A narrow gap or an overlap can change much with the method, and these results with it.", "Within 0.3 eV of their bottom, the conduction bands have minima at a point near k = (0.27, 0, 0.5) (2 valleys). Here k is in the reciprocal axes of the conventional cell. Valleys with a barrier of under 15 meV between them count as one.", "BoltzTraP2 interpolated the bands from 834 k-points that symmetry leaves distinct, and misses further points in and around the overlap by about 31 meV.", "If the real crystal has a gap, even HSE06 may leave it too narrow or closed, since the structure was relaxed without one, which can move the bonds that set it.", "The undoped values hang on the overlap, and the coefficient above all on the assumption that electrons and holes have the same relaxation time. At 300, 600 and 900 K the two sets disagree even in its sign, so the bands alone don't settle it.", "No doping that was calculated gives the coefficient the carriers' own sign, so they have no power factor."]}, "run_times": {"this_property": ["r²SCAN+SOC single point with band energies, 4 runs (8 atoms, 480 k-points): from 16 s (bands at 66 k-points) to 31 s (bands at 259 k-points) on 16 vCPUs (AMD EPYC), summing to 97 s.", "BoltzTraP2, band interpolation and Boltzmann transport (8 atoms, 13 bands, 834 irreducible k-points): 45 s on 4 vCPUs (AMD EPYC).", "BoltzTraP2, band interpolation and search for valleys (8 atoms, 13 bands, 834 irreducible k-points): 34 s on 4 vCPUs (AMD EPYC).", "Together these used 31 vCPU-minutes."]}}